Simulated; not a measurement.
{"material": "amorphous SiO₂/largely crystalline HfO₂ with an oxide layer of 50% Al and 50% W", "family": "dipole layers between amorphous silica and largely crystalline hafnia", "design": {"dopant": "Al", "codopant": "W", "share": 50}, "added_cations_1e14_per_cm2": {"Al": 3.63, "W": 3.63}, "method": "Learned potentials made this structure. NEP89 quenched the two films, and PET-MAD relaxed them, and then, with every mass set to 25 u, melted the middle of the stack at 5000 K, held it at 3200 K for 4.5 ps, cooled it to 1400 K in 9 ps and then to 100 K, and relaxed it. r²SCAN at 500 eV (PAW, Γ point, dipole correction) then relaxed it for up to 12 steps, towards 0.12 eV/Å. Atoms tagged 0 stayed where the potentials put them, and those tagged 2 moved as one body. The undoped stacks' and crystalline oxides' values were calculated beforehand in the DFT code, with the same PAW files. A threshold shift is the vacuum step of a blank, which is the same stack with a layer of HfO₂, less this stack's.", "check_against_measurements": "This method missed its check: for six elements, differences between mean shifts were 0.32 V off, where 0.25 was allowed and predicting no change gives 0.44. That supports a large change's direction, and not its size. The other quantities are unchecked. Measured with Al alone, in other stacks: +40 mV for each 10¹⁴/cm² (Suarez-Segovia et al., IEEE Electron Device Letters), and +0.12 V for 0.56 nm of its oxide (Zheng et al., IEEE Transactions on Electron Devices, 2022). No measured shift was compared for W.", "limits": "There is no silicon channel, gate metal or fixed charge, and the layer was put at the interface by hand. The potentials have no explicit long-range electrostatics. PET-MAD's energies favour large dipoles more than r²SCAN's do, so it probably exaggerates differences between layers. The slab's free faces can set its gap. The melt's height is fixed by an assumed volume for each oxide, which the added thickness mostly repeats.", "note": "This is one small glass. Its step scatters from glass to glass by 0.6 to 1.2 V, depending on the layer, so only the mean of many is a prediction. A state's shares are as the DFT code divides it among the atoms, and another division would give other shares.", "zero_of_the_shifts": "The blank only adds HfO₂ to HfO₂, which should shift nothing, yet its vacuum step lies 0.26 ± 0.05 V from that of the stack with no layer, for an unknown cause. So the zero of these shifts is unsure by about that much, and those from the blank were mostly more negative than the measured ones.", "threshold_shift_of_all_cells_V": {"mean": 0.095, "standard_error": 0.073, "cells": 124, "mean_from_the_stack_with_no_layer": 0.362}, "r2SCAN": {"vacuum_step_hafnia_less_silica_eV": -1.182, "slab_gap_eV": 3.045, "highest_filled_state_shares": {"O": 0.95, "Si": 0.0, "Hf": 0.05, "Al": 0.0, "W": 0.0}, "lowest_empty_state_shares": {"O": 0.41, "Si": 0.02, "Hf": 0.0, "Al": 0.01, "W": 0.56}, "threshold_shift_V": -0.821, "largest_force_left_eV_per_angstrom": 0.11, "dopants": {"Al": {"effective_coordination_number": 4.79, "oxygen_bond_angstrom": 1.84, "share_of_its_oxygens_on_Si": 0.22, "share_of_its_oxygens_on_Hf": 0.44}, "W": {"effective_coordination_number": 4.29, "oxygen_bond_angstrom": 1.815, "share_of_its_oxygens_on_Si": 0.22, "share_of_its_oxygens_on_Hf": 0.39}}, "Si_O_Si_bridges": 44, "oxygens_on_one_Si": 8, "O_O_bonds": 0}, "structure_from_the_learned_potentials": {"cell_angstrom": [10.5, 10.5, 30.0], "elements": "O O Si O Si Si Si O O O O Si O O O O O O O Si O Si O Si O Si Si O O Si O Si O O O O O Si O O Si O Si Si O O Si O O O O Si Si O O O Si O Si O O O O O O O O Si O Si Si O Hf O O Hf O Hf O O Hf O Hf O O O O O Hf Hf O O Hf O O O O Hf O O Hf O O O O O O O Hf Hf O O O O Hf O Hf O Hf Hf O O Hf Hf Hf O O Hf O O Hf O Hf O O O O Hf O Hf O O O O O Al O W O Al O W O O O W O O O O O O Al O W O O Al O O", "tags": "01110001101101101001010101101101101111000100010111111011000110001001110122111111122221211221121121211211112212212122222112221121222221112211212111111111111111111111111111", "positions_angstrom": [[1.367, 3.552, 9.062], [0.775, 5.422, 10.648], [6.734, 5.088, 9.558], [4.151, 6.053, 12.524], [2.68, 0.043, 7.267], [1.785, 3.06, 7.566], [7.221, 2.867, 5.951], [5.572, 1.029, 13.645], [8.983, 9.726, 11.053], [1.906, 1.447, 7.499], [6.332, 10.116, 11.452], [5.526, 1.391, 15.209], [5.672, 4.278, 8.654], [1.815, 1.337, 13.182], [6.894, 5.463, 16.75], [3.459, 10.0, 8.613], [4.669, 4.247, 14.406], [0.466, 3.497, 6.641], [2.461, 7.602, 8.592], [3.465, 3.499, 15.265], [6.526, 1.433, 5.55], [2.312, 10.45, 12.572], [8.234, 2.994, 7.303], [7.622, 10.365, 10.484], [9.153, 5.465, 6.573], [4.566, 5.836, 14.076], [9.035, 3.881, 12.974], [6.089, 9.77, 6.784], [7.916, 1.452, 10.452], [5.258, 0.662, 12.119], [8.081, 5.749, 8.891], [10.457, 9.128, 10.876], [5.42, 3.433, 17.941], [5.876, 3.805, 6.164], [5.582, 9.487, 18.514], [10.25, 7.619, 11.431], [5.843, 6.116, 10.447], [1.974, 4.391, 10.331], [10.291, 7.312, 7.886], [7.688, 7.738, 7.361], [4.943, 3.433, 7.474], [10.428, 3.093, 12.803], [8.811, 6.591, 7.694], [9.366, 3.856, 6.421], [3.839, 0.305, 6.119], [3.858, 7.88, 10.663], [5.399, 0.698, 6.516], [3.336, 5.258, 10.149], [9.014, 5.232, 12.036], [3.51, 6.439, 15.101], [3.732, 0.181, 11.834], [10.38, 6.076, 11.785], [7.105, 2.595, 11.252], [5.242, 8.067, 8.574], [7.334, 3.954, 10.49], [0.099, 8.783, 16.943], [3.756, 8.474, 9.145], [8.5, 3.417, 5.031], [6.584, 8.789, 7.951], [5.568, 2.099, 11.374], [1.124, 9.885, 11.668], [1.533, 9.385, 6.97], [3.312, 3.668, 7.264], [7.314, 9.8, 9.0], [7.795, 2.91, 12.712], [0.505, 9.265, 9.363], [5.182, 1.82, 7.706], [1.526, 2.886, 12.962], [9.092, 4.479, 14.525], [4.306, 6.32, 10.95], [1.046, 8.33, 8.149], [2.211, 3.401, 11.59], [8.451, 9.609, 23.434], [4.953, 0.544, 24.962], [6.89, 5.382, 19.38], [0.779, 8.461, 18.834], [4.773, 6.964, 21.456], [8.342, 3.91, 19.696], [7.077, 7.894, 19.986], [7.659, 8.444, 17.093], [10.231, 0.592, 20.986], [10.198, 5.477, 23.153], [1.446, 4.358, 23.438], [3.201, 0.221, 23.15], [3.199, 5.468, 23.144], [1.713, 7.122, 20.351], [10.201, 0.226, 23.142], [8.486, 10.064, 21.327], [9.366, 1.358, 18.008], [6.7, 6.944, 24.535], [1.448, 0.543, 24.963], [1.265, 7.276, 15.149], [3.86, 8.539, 17.861], [1.446, 2.985, 24.913], [3.188, 4.204, 19.386], [8.49, 5.187, 21.373], [4.945, 2.986, 24.917], [1.298, 3.333, 19.488], [3.198, 2.942, 22.956], [9.197, 7.165, 15.341], [6.706, 9.823, 20.293], [8.447, 5.796, 24.969], [2.667, 9.634, 16.493], [1.32, 9.804, 21.374], [1.51, 4.74, 21.3], [0.608, 2.354, 17.932], [10.199, 8.2, 22.956], [6.699, 8.198, 22.952], [6.57, 6.367, 21.153], [10.2, 6.947, 24.541], [4.95, 5.795, 24.958], [4.994, 4.519, 21.146], [10.201, 2.95, 22.955], [9.448, 2.219, 20.063], [3.2, 6.941, 24.531], [3.2, 8.194, 22.948], [10.201, 1.693, 24.536], [6.701, 0.225, 23.145], [6.7, 1.691, 24.54], [3.052, 0.208, 20.78], [9.813, 7.464, 19.637], [8.451, 0.543, 24.962], [1.45, 9.608, 23.434], [3.2, 1.691, 24.541], [10.464, 6.13, 20.936], [6.65, 2.769, 20.207], [8.449, 8.238, 24.908], [3.34, 5.978, 20.562], [4.949, 8.236, 24.906], [8.452, 2.985, 24.91], [4.949, 4.353, 23.438], [6.7, 5.473, 23.146], [8.45, 4.36, 23.44], [2.234, 7.213, 17.672], [4.145, 1.713, 19.818], [10.247, 4.722, 19.456], [1.452, 8.237, 24.907], [4.951, 9.607, 23.434], [5.223, 7.866, 16.468], [6.52, 6.928, 17.96], [1.452, 5.796, 24.964], [4.566, 6.832, 18.836], [6.695, 2.946, 22.959], [7.71, 9.015, 14.514], [5.837, 10.452, 15.983], [9.016, 9.058, 15.915], [0.638, 5.279, 16.378], [10.264, 5.856, 14.958], [1.579, 1.731, 20.655], [6.955, 10.123, 17.372], [4.923, 10.008, 21.27], [1.394, 9.038, 15.343], [0.579, 5.897, 13.269], [5.002, 9.01, 13.69], [8.591, 0.216, 16.572], [5.002, 3.257, 19.654], [10.34, 10.33, 19.137], [7.533, 0.482, 18.853], [6.614, 2.474, 15.658], [4.017, 1.987, 15.52], [2.399, 9.428, 13.831], [3.063, 4.303, 16.591], [6.841, 3.725, 16.82], [8.248, 3.164, 17.802], [6.073, 8.386, 14.844], [2.711, 9.526, 19.222], [10.382, 9.779, 14.741], [2.429, 5.944, 16.421], [6.032, 6.618, 14.244], [2.125, 3.582, 14.29]]}, "structure_after_r2SCAN": {"cell_angstrom": [10.5, 10.5, 30.0], "elements": "O O Si O Si Si Si O O O O Si O O O O O O O Si O Si O Si O Si Si O O Si O Si O O O O O Si O O Si O Si Si O O Si O O O O Si Si O O O Si O Si O O O O O O O O Si O Si Si O Hf O O Hf O Hf O O Hf O Hf O O O O O Hf Hf O O Hf O O O O Hf O O Hf O O O O O O O Hf Hf O O O O Hf O Hf O Hf Hf O O Hf Hf Hf O O Hf O O Hf O Hf O O O O Hf O Hf O O O O O Al O W O Al O W O O O W O O O O O O Al O W O O Al O O", "tags": "01110001101101101001010101101101101111000100010111111011000110001001110122111111122221211221121121211211112212212122222112221121222221112211212111111111111111111111111111", "positions_angstrom": [[1.367, 3.552, 9.062], [0.845, 5.394, 10.756], [6.732, 5.089, 9.567], [4.269, 6.087, 12.552], [2.68, 0.043, 7.267], [1.785, 3.06, 7.566], [7.221, 2.867, 5.951], [5.786, 0.965, 13.788], [9.067, 9.822, 11.05], [1.906, 1.447, 7.499], [6.416, 10.105, 11.519], [5.704, 1.376, 15.35], [5.672, 4.278, 8.654], [1.743, 1.246, 13.152], [7.073, 5.424, 16.984], [3.459, 10.0, 8.613], [4.808, 4.267, 14.412], [0.466, 3.497, 6.641], [2.461, 7.602, 8.592], [3.629, 3.491, 15.276], [6.526, 1.433, 5.55], [2.361, 10.352, 12.676], [8.234, 2.994, 7.303], [7.658, 10.378, 10.484], [9.153, 5.465, 6.573], [4.693, 5.855, 14.102], [9.102, 3.875, 13.022], [6.089, 9.77, 6.784], [7.882, 1.476, 10.408], [5.367, 0.623, 12.277], [8.081, 5.749, 8.891], [10.497, 9.108, 10.888], [5.614, 3.354, 18.159], [5.876, 3.805, 6.164], [5.727, 9.419, 18.72], [10.16, 7.584, 11.339], [5.853, 6.15, 10.42], [2.004, 4.349, 10.361], [10.291, 7.312, 7.886], [7.688, 7.738, 7.361], [4.943, 3.433, 7.474], [10.536, 3.163, 12.915], [8.811, 6.591, 7.694], [9.366, 3.856, 6.421], [3.839, 0.305, 6.119], [3.852, 7.877, 10.664], [5.399, 0.698, 6.516], [3.365, 5.23, 10.2], [9.051, 5.188, 12.041], [3.66, 6.49, 15.134], [3.83, 0.128, 12.044], [10.382, 6.083, 11.815], [7.13, 2.593, 11.301], [5.242, 8.067, 8.574], [7.273, 3.974, 10.555], [0.249, 8.731, 17.165], [3.756, 8.474, 9.145], [8.5, 3.417, 5.031], [6.584, 8.789, 7.951], [5.611, 2.072, 11.531], [1.262, 9.666, 11.717], [1.533, 9.385, 6.97], [3.312, 3.668, 7.264], [7.314, 9.8, 9.0], [7.912, 2.856, 12.72], [0.505, 9.265, 9.363], [5.182, 1.82, 7.706], [1.613, 2.824, 12.98], [9.099, 4.521, 14.554], [4.331, 6.324, 10.966], [1.046, 8.33, 8.149], [2.252, 3.301, 11.569], [8.641, 9.455, 23.662], [5.143, 0.39, 25.189], [7.095, 5.363, 19.625], [0.946, 8.381, 19.06], [4.989, 6.789, 21.65], [8.52, 3.852, 19.895], [7.233, 7.86, 20.217], [7.804, 8.423, 17.354], [10.413, 0.508, 21.228], [10.388, 5.322, 23.381], [1.636, 4.203, 23.666], [3.391, 0.067, 23.378], [3.389, 5.314, 23.371], [1.92, 6.989, 20.519], [10.391, 0.072, 23.37], [8.661, 9.974, 21.557], [9.537, 1.284, 18.238], [6.89, 6.79, 24.763], [1.638, 0.389, 25.191], [1.373, 7.213, 15.309], [4.003, 8.493, 18.034], [1.636, 2.831, 25.14], [3.362, 4.056, 19.548], [8.688, 5.075, 21.608], [5.135, 2.832, 25.144], [1.462, 3.226, 19.713], [3.388, 2.788, 23.184], [9.289, 7.135, 15.612], [6.879, 9.784, 20.512], [8.638, 5.642, 25.197], [2.803, 9.599, 16.67], [1.494, 9.687, 21.6], [1.698, 4.613, 21.513], [0.783, 2.261, 18.154], [10.389, 8.045, 23.184], [6.889, 8.044, 23.18], [6.826, 6.329, 21.415], [10.39, 6.792, 24.768], [5.14, 5.641, 25.186], [5.101, 4.342, 21.351], [10.391, 2.796, 23.183], [9.633, 2.151, 20.296], [3.39, 6.787, 24.759], [3.39, 8.04, 23.175], [10.391, 1.539, 24.764], [6.891, 0.071, 23.372], [6.891, 1.537, 24.768], [3.229, 0.087, 21.017], [10.006, 7.384, 19.9], [8.641, 0.389, 25.19], [1.64, 9.454, 23.662], [3.39, 1.537, 24.768], [10.683, 6.016, 21.161], [6.843, 2.713, 20.428], [8.639, 8.084, 25.136], [3.573, 5.866, 20.67], [5.139, 8.082, 25.133], [8.642, 2.831, 25.138], [5.139, 4.199, 23.665], [6.891, 5.318, 23.374], [8.64, 4.206, 23.668], [2.394, 7.15, 17.782], [4.365, 1.543, 20.021], [10.431, 4.648, 19.655], [1.642, 8.082, 25.134], [5.141, 9.453, 23.662], [5.386, 7.811, 16.652], [6.683, 6.886, 18.198], [1.642, 5.641, 25.192], [4.704, 6.775, 19.021], [6.885, 2.792, 23.187], [7.82, 8.971, 14.741], [5.978, 10.469, 16.192], [9.137, 9.016, 16.16], [0.757, 5.155, 16.362], [10.305, 5.849, 15.051], [1.769, 1.609, 20.862], [7.078, 10.1, 17.588], [5.1, 9.879, 21.505], [1.507, 8.985, 15.557], [0.529, 6.055, 13.334], [5.086, 9.013, 13.912], [8.728, 0.182, 16.794], [5.175, 3.116, 19.868], [10.499, 10.249, 19.377], [7.683, 0.437, 19.073], [6.764, 2.493, 15.798], [4.187, 1.989, 15.573], [2.436, 9.413, 14.004], [3.216, 4.323, 16.58], [7.009, 3.681, 17.022], [8.412, 3.1, 18.011], [6.179, 8.338, 15.017], [2.866, 9.428, 19.433], [10.488, 9.724, 14.978], [2.546, 5.953, 16.428], [6.172, 6.609, 14.319], [2.32, 3.492, 14.262]]}, "run_times": ["melt and quench of 2 cells with the learned potential PET-MAD, 64 runs (170 atoms): 2,884 to 5,459 s each on 4 vCPUs (AMD EPYC).", "r²SCAN relaxation, 127 runs (170 atoms): 126 to 1,342 s each on 16 vCPUs (AMD EPYC, Intel Xeon).", "HSE06 single point, 4 runs (170 atoms): 478 to 1,537 s each on 16 vCPUs (AMD EPYC, Intel Xeon)."]}